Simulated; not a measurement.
{"formula": "Gd4ReBr4", "space_group": "P4/ncc", "property": "band gap", "method": {"name": "HSE06, without phonons or spin–orbit coupling", "program": "dft", "known_error": "In our one test on a magnet of a 4d or 5d metal HSE06's gap was about 2 eV wider than the measured one, and in 44 magnetic insulators of 3d metals it missed by 0.7 eV on average."}, "notes": ["The least direct gap is taken within one spin.", "HSE06's band edges were sought on its k-mesh, at points where the ground state's bands lie at or near their edges, and where its own levels pointed to a narrower gap. So a place that symmetry doesn't fix is usually taken from those bands, and is only rough.", "HSE06 with spin–orbit coupling isn't set up here for magnets.", "Spin–orbit coupling, which is left out, may change this gap.", "Coordinates of k are in the reciprocal axes of the conventional cell.", "The remaining notes are on the crystal's structure and ground state.", "The ground state's band edges weren't searched for again with spin–orbit coupling, so its gap with that may be too wide. The ground state's two gaps alone don't show whether spin–orbit coupling has inverted the bands.", "The magnetic orders were compared without spin–orbit coupling, which is strong on Re, and can change which is lowest.", "r²SCAN+rVV10 can choose the wrong magnetic order, or give one to a crystal that really has none."], "caution": "The crystal's structure or ground state is in some doubt; see the notes after the results.", "structure": {"origin_choice": 2, "cell": {"a": 12.645, "c": 6.597}, "sites": [["Gd", "16g", 0.0743, 0.674, 0.0103], ["Re", "4a", 0.75, 0.25, 0.25], ["Br", "16g", 0.0541, 0.1373, 0.0915]], "relaxed_in": "r²SCAN+rVV10", "starting_structure": "a calculated one from the Open Quantum Materials Database"}, "values": {"band_gap_eV": 0.51, "gap_type": "indirect, but nearly direct", "valence_top_at": "near k = (0.02, 0.02, 0.41)", "conduction_bottom_at": "R", "least_direct_gap_eV": 0.53, "least_direct_gap_at": "near k = (0.04, 0.04, 0.44)", "band_gap_with_spin_orbit_eV": null}, "ground_state": {"method": "r²SCAN+rVV10", "program": "dft", "energy_above_hull_meV_per_atom": 0, "band_gap_eV": 0.25, "band_gap_with_spin_orbit_eV": 0.23, "magnetic_order": "ferrimagnetic", "kind_of_order_is_decided_in_this_method": false}, "notes_on_the_results": {"notes": ["At their nearest, the two edges' k-points lie 0.26 Å⁻¹ apart.", "Both edges belong to the minority spin.", "The remaining notes are on the crystal's structure and ground state.", "The magnetic order is undecided, since the lowest states are too close to rank with confidence."]}, "run_times": {"this_property": ["HSE06 single point with band energies, 4 runs (36 atoms, 4 k-points, spin-polarised): from 1.8 min (bands at 7 k-points) to 2.4 min (bands at 11 k-points) on 32 vCPUs (AMD EPYC), summing to 8.6 min.", "PBEsol+U single point, 5 runs (36 atoms, 4 k-points, spin-polarised): 22 to 34 s each on 4 vCPUs (AMD EPYC), summing to 2.5 min.", "PBEsol+U search for the lowest filling of the orbitals (36 atoms, 4 k-points, spin-polarised, light settings): 78 s on 4 vCPUs (AMD EPYC).", "Together these used 4.9 vCPU-hours."]}}